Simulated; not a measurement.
{"formula": "BaZnMnTe3", "space_group": "Cmcm", "property": "magnetic ground state among collinear orders", "method": {"name": "r²SCAN+rVV10", "program": "dft", "known_error": "On insulators without a U in our tests, it told rightly whether a magnet has a net moment or is an antiferromagnet in 124 of 135, missed measured ordered moments by 0.4 μB on average, and gave an order to 9 of 22 that really have none."}, "notes": ["The moments are spins alone, and a site's is that within a sphere whose radius is about 0.4 of its atom's shortest bond.", "The values with spin–orbit coupling rest on a further run, with no atom moved and the spins started along c. All the others leave it out.", "Without a U, the gap in r²SCAN+rVV10 of a compound with moments on an open d shell can be several times too narrow."], "caution": "Some of these results are doubtful; see the notes after them.", "values": {"magnetic_order": "antiferromagnetic", "kind_of_order_is_decided_in_this_method": true, "net_moment_μB_per_formula_unit": 0.0, "site_moments_μB": {"Mn": [4.52, -4.52]}, "with_spin_orbit": {"sizes_of_spin_moments_μB": {"Mn": 4.52}}, "without_it_on_the_same_k_points": {"sizes_of_spin_moments_μB": {"Mn": 4.52}}, "list_of_orders": [{"order": "spins opposed in none of the Mn–Mn pairs at 4.37 Å, all at 5.57 Å and all at 7.70 Å", "energy_meV_per_magnetic_atom": -18.6}, {"order": "the ground state's order (spins opposed in none of the Mn–Mn pairs at 4.37 Å, all at 5.57 Å and none at 7.70 Å)", "energy_meV_per_magnetic_atom": -18.4}, {"order": "spins opposed in all of the Mn–Mn pairs at 4.37 Å, all at 5.57 Å and half at 7.70 Å", "energy_meV_per_magnetic_atom": -12.5}, {"order": "spins opposed in none of the Mn–Mn pairs at 4.37 Å, half at 5.57 Å and all at 7.70 Å", "energy_meV_per_magnetic_atom": -10.3}, {"order": "parallel spins", "energy_meV_per_magnetic_atom": 0}]}, "structure": {"cell": {"a": 4.37, "b": 14.767, "c": 11.131}, "sites": [["Ba", "4c", 0, 0.2441, 0.25], ["Zn", "4c", 0, 0.5339, 0.25], ["Mn", "4a", 0, 0, 0], ["Te", "4c", 0, 0.9296, 0.25], ["Te", "8f", 0, 0.3691, 0.5526]], "relaxed_in": "r²SCAN+rVV10", "starting_structure": "a calculated one from the Open Quantum Materials Database"}, "ground_state": {"method": "r²SCAN+rVV10", "program": "dft", "energy_above_hull_meV_per_atom": 59}, "notes_on_the_results": {"notes": ["By their coarse meshes of k-points, the list's energies can be several meV off.", "Spins are parallel out to 4.37 Å, and opposed in all of the Mn–Mn pairs at 5.57 Å and in all at 7.08 Å. The spins form alternating (001) layers, 5.6 Å apart.", "This is the lowest state found from nine collinear starts. The list's distances and energies, per Mn, are from rougher runs with fewer k-points, on the structure relaxed from parallel spins. With the full k-points, and relaxed only where that promised a gain, this state lies 18.3 meV per Mn below parallel spins. The order that is lowest in the list has no final run to set against this one, so the pattern of the opposed spins is in doubt. The list leaves out further states, from −9.7 up."]}}